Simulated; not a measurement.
{"formula": "Sr5Zn2In", "space_group": "I4/mcm", "property": "plasma frequency and Fermi velocity", "method": {"name": "r²SCAN", "program": "The DFT code and BoltzTraP2 26.3.1", "known_error": "In our tests on 28 metals, its plasma frequencies missed the measured ones by 13% in the median and were mostly too high, most of all in the magnets Fe and FeSn, at 1.7 and 2.6 times the measured."}, "notes": ["BoltzTraP2 interpolated the bands from 625 irreducible k-points. The sums over the Fermi surface are at 300 K, without spin–orbit coupling. The plasma frequency is Drude's, unscreened. All electrons are taken to have one mean free path λ, which isn't calculated. Correlations that make electrons heavier are left out.", "These are the figures of the magnetic order that is given, and can change much with that order."], "caution": "The crystal's structure or ground state is in some doubt; see the notes after the results.", "values": {"plasma_frequency_eV": 2.32, "rms_fermi_velocity_1e5_m_per_s": 3.74, "resistivity_times_mean_free_path_1e-16_ohm_m2": 35.7, "lowest_plasma_frequency_eV": 1.41, "highest_plasma_frequency_eV": 2.66, "resistivity_times_mean_free_path_along_best_axis_1e-16_ohm_m2": 27.7, "resistivity_times_mean_free_path_along_worst_axis_1e-16_ohm_m2": 85.0, "spin_polarisation_of_current_percent": 20}, "structure": {"cell": {"a": 8.35, "c": 16.99}, "sites": [["Sr", "4c", 0, 0, 0], ["Sr", "16l", 0.1797, 0.6797, 0.1454], ["Zn", "8h", 0.3967, 0.8967, 0], ["In", "4a", 0, 0, 0.25]], "relaxed_in": "r²SCAN", "starting_structure": "a calculated one from the Alexandria database"}, "ground_state": {"method": "r²SCAN", "program": "dft", "energy_above_hull_meV_per_atom": 0, "magnetic_order": "ferromagnetic", "kind_of_order_is_decided_in_this_method": false}, "notes_on_the_results": {"notes": ["The plasma frequency is 2.66 eV in the ab plane and 1.41 along c, with a root mean square of 2.32.", "The resistivity times λ is 27.7 × 10⁻¹⁶ Ω m² in the ab plane and 85.0 along c, with a harmonic mean of 35.7.", "The mean plasma frequency is 1.80 eV for the majority spin and 1.47 eV for the minority spin, which add in squares. In these sums the two spins have 0.34 and 0.20 states per eV and atom, with root-mean-square velocities of 3.65 and 3.89 × 10⁵ m/s. With one relaxation time, the current's spin polarisation is 20%, in favour of the majority spin.", "The remaining notes are on the crystal's structure and ground state.", "The magnetic order is undecided, since no order with opposed spins was tried. DFT often gives a metal weak moments that the real one lacks, so this one's may not be real."]}, "run_times": {"this_property": ["r²SCAN single point with band energies, 9 runs (16 atoms, 147 k-points, spin-polarised): from 35 s (bands at 20 k-points) to 2.2 min (bands at 625 k-points) on 16 vCPUs, summing to 14 min.", "BoltzTraP2, band interpolation and Boltzmann transport, 5 runs (16 atoms): from 4 s (21 bands, 20 irreducible k-points) to 10 s (21 bands, 625 irreducible k-points) on 4 vCPUs (AMD EPYC), summing to 30 s.", "Together these used 3.9 vCPU-hours."]}}